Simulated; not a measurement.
{"series": "the step H in the O vacancy → the vacancy + H on a nearby anion, in a cell of charge +1, at the O vacancy of amorphous HfO₂ in a stack of amorphous HfO₂ on amorphous SiO₂, by its depth at interface 1, amorphous HfO₂ under amorphous SiO₂", "what_changes": "its depth, and with it the local bonds and strain, which differ from site to site", "about": "These values are gathered from the members' own records, and the series may have further members that aren't given here. A pair of members is compared in the methods that have both. The methods disagree on it if two put it in opposite orders, each by more than any stated margin, and it's otherwise too close to tell if one is within that margin. Signs are counted likewise. A percentage is null where the mean size is within the margin. Agreement between methods doesn't show that they're right.", "quantities": [{"quantity": "the barrier from the start, in eV", "methods_and_checks": ["Plane-wave PAW DFT, with waves that fade out about a cutoff of 510 eV and end at 561, the one k-point (¼, ¼, ¼) and 0.01 eV of Gaussian smearing. A learned potential proposed each route, and r²SCAN and HSE06 each relaxed its ends and its elastic band, unless a member's note says otherwise. The other hybrids are single points on HSE06's path, and the other functionals on r²SCAN's. Each member has its own lowest route, so the partner atoms can differ, as well as what the series changes. A route has a start and an end. Each is this route's own local minimum, with the reactants or the products side by side, and their lowest form can lie well under it. Against 10 measured activation energies of H₂'s reaction with dangling bonds and of the H's loss, with zero-point terms, HSE06 was 0.35 eV off on average (16% of their size). That missed our marks, but beat predicting no change between like cases. The others' mean misses were: HISS 0.36 eV (17%), r²SCAN 0.39 eV (18%). At the Si and Ge of a channel, its barriers counted from H₂ in the gas were on average 0.33 eV too low (21%), and its energies to free an H atom 0.48 eV too high (18%). Some of the measured barriers count from H₂ dissolved in the oxide, which could move that first error by 0.1 eV (6%) either way. Those are all in Si, SiGe, SiC or SiO₂, and no other material's, passivant's or step's energy was checked."], "members": [{"member": "at a depth of 1.2 Å (O222, which was bonded to three Hf)", "note": "In r²SCAN another route's end, with the products placed otherwise, lies 0.20 eV under this one's, so the barrier from there is that much higher.", "HSE06": 2.98, "HISS": 3.18, "r²SCAN": 3.05}, {"member": "at a depth of 2.0 Å (O114, which was bonded to four Hf)", "note": "In r²SCAN another route's end, with the products placed otherwise, lies 0.21 eV under this one's, so the barrier from there is that much higher. The two paths differ in whether Hf9–O204 changes, so some of the functionals' spread may come from that.", "HSE06": 2.86, "HISS": 3.09, "r²SCAN": 2.89}, {"member": "at a depth of 2.7 Å (O80, which was bonded to three Hf)", "HSE06": 3.09, "HISS": 3.34, "r²SCAN": 3.21}, {"member": "at a depth of 5.5 Å (O189, which was bonded to three Hf)", "note": "In r²SCAN another route's end, with the products placed otherwise, lies 0.19 eV under this one's, so the barrier from there is that much higher.", "HSE06": 2.84, "HISS": 3.06, "r²SCAN": 2.85}], "agreement": {"margin": 0.05, "all methods": {"on_each_member's_sign": {"agree": 4, "disagree": 0}, "on_each_pair's_order": {"agree": 5, "disagree": 0, "too_close_to_tell": 1}}, "HISS against HSE06": {"on_each_member's_sign": {"agree": 4, "disagree": 0}, "on_each_pair's_order": {"agree": 5, "disagree": 0, "too_close_to_tell": 1}, "mean_difference": 0.225, "mean_absolute_difference_as_percent_of_the_mean_size": 7.6, "mean_absolute_difference_in_changes_between_members_as_percent_of_their_mean_size": 18.4}, "r²SCAN against HSE06": {"on_each_member's_sign": {"agree": 4, "disagree": 0}, "on_each_pair's_order": {"agree": 5, "disagree": 0, "too_close_to_tell": 1}, "mean_difference": 0.0575, "mean_absolute_difference_as_percent_of_the_mean_size": 2.0, "mean_absolute_difference_in_changes_between_members_as_percent_of_their_mean_size": 42.5}}}, {"quantity": "the reverse barrier, in eV", "methods_and_checks": ["Plane-wave PAW DFT, with waves that fade out about a cutoff of 510 eV and end at 561, the one k-point (¼, ¼, ¼) and 0.01 eV of Gaussian smearing. A learned potential proposed each route, and r²SCAN and HSE06 each relaxed its ends and its elastic band, unless a member's note says otherwise. The other hybrids are single points on HSE06's path, and the other functionals on r²SCAN's. Each member has its own lowest route, so the partner atoms can differ, as well as what the series changes. A route has a start and an end. Each is this route's own local minimum, with the reactants or the products side by side, and their lowest form can lie well under it. Against 10 measured activation energies of H₂'s reaction with dangling bonds and of the H's loss, with zero-point terms, HSE06 was 0.35 eV off on average (16% of their size). That missed our marks, but beat predicting no change between like cases. The others' mean misses were: HISS 0.36 eV (17%), r²SCAN 0.39 eV (18%). At the Si and Ge of a channel, its barriers counted from H₂ in the gas were on average 0.33 eV too low (21%), and its energies to free an H atom 0.48 eV too high (18%). Some of the measured barriers count from H₂ dissolved in the oxide, which could move that first error by 0.1 eV (6%) either way. Those are all in Si, SiGe, SiC or SiO₂, and no other material's, passivant's or step's energy was checked."], "members": [{"member": "at a depth of 1.2 Å (O222, which was bonded to three Hf)", "note": "In r²SCAN another route's end, with the products placed otherwise, lies 0.20 eV under this one's, so the barrier from there is that much higher.", "HSE06": 0.17, "HISS": 0.22, "r²SCAN": 0.15}, {"member": "at a depth of 2.0 Å (O114, which was bonded to four Hf)", "note": "In r²SCAN another route's end, with the products placed otherwise, lies 0.21 eV under this one's, so the barrier from there is that much higher. The two paths differ in whether Hf9–O204 changes, so some of the functionals' spread may come from that.", "HSE06": 0.41, "HISS": 0.55, "r²SCAN": 0.3}, {"member": "at a depth of 2.7 Å (O80, which was bonded to three Hf)", "HSE06": 0.28, "HISS": 0.31, "r²SCAN": 0.3}, {"member": "at a depth of 5.5 Å (O189, which was bonded to three Hf)", "note": "In r²SCAN another route's end, with the products placed otherwise, lies 0.19 eV under this one's, so the barrier from there is that much higher.", "HSE06": 0.12, "HISS": 0.2, "r²SCAN": 0.05}], "agreement": {"margin": 0.05, "all methods": {"on_each_member's_sign": {"agree": 3, "disagree": 0, "too_close_to_tell": 1}, "on_each_pair's_order": {"agree": 4, "disagree": 0, "too_close_to_tell": 2}}, "HISS against HSE06": {"on_each_member's_sign": {"agree": 4, "disagree": 0}, "on_each_pair's_order": {"agree": 5, "disagree": 0, "too_close_to_tell": 1}, "mean_difference": 0.075, "mean_absolute_difference_as_percent_of_the_mean_size": 30.6, "mean_absolute_difference_in_changes_between_members_as_percent_of_their_mean_size": 36.7}, "r²SCAN against HSE06": {"on_each_member's_sign": {"agree": 3, "disagree": 0, "too_close_to_tell": 1}, "on_each_pair's_order": {"agree": 4, "disagree": 0, "too_close_to_tell": 2}, "mean_difference": -0.045, "mean_absolute_difference_as_percent_of_the_mean_size": 22.4, "mean_absolute_difference_in_changes_between_members_as_percent_of_their_mean_size": 44.9}}}, {"quantity": "the reaction energy, in eV", "methods_and_checks": ["Plane-wave PAW DFT, with waves that fade out about a cutoff of 510 eV and end at 561, the one k-point (¼, ¼, ¼) and 0.01 eV of Gaussian smearing. A learned potential proposed each route, and r²SCAN and HSE06 each relaxed its ends and its elastic band, unless a member's note says otherwise. The other hybrids are single points on HSE06's path, and the other functionals on r²SCAN's. Each member has its own lowest route, so the partner atoms can differ, as well as what the series changes. A route has a start and an end. Each is this route's own local minimum, with the reactants or the products side by side, and their lowest form can lie well under it. Against 10 measured activation energies of H₂'s reaction with dangling bonds and of the H's loss, with zero-point terms, HSE06 was 0.35 eV off on average (16% of their size). That missed our marks, but beat predicting no change between like cases. The others' mean misses were: HISS 0.36 eV (17%), r²SCAN 0.39 eV (18%). At the Si and Ge of a channel, its barriers counted from H₂ in the gas were on average 0.33 eV too low (21%), and its energies to free an H atom 0.48 eV too high (18%). Some of the measured barriers count from H₂ dissolved in the oxide, which could move that first error by 0.1 eV (6%) either way. Those are all in Si, SiGe, SiC or SiO₂, and no other material's, passivant's or step's energy was checked."], "members": [{"member": "at a depth of 1.2 Å (O222, which was bonded to three Hf)", "note": "In r²SCAN another route's end, with the products placed otherwise, lies 0.20 eV under this one's, so the barrier from there is that much higher.", "HSE06": 2.8, "HISS": 2.96, "r²SCAN": 2.9}, {"member": "at a depth of 2.0 Å (O114, which was bonded to four Hf)", "note": "In r²SCAN another route's end, with the products placed otherwise, lies 0.21 eV under this one's, so the barrier from there is that much higher. The two paths differ in whether Hf9–O204 changes, so some of the functionals' spread may come from that.", "HSE06": 2.45, "HISS": 2.54, "r²SCAN": 2.59}, {"member": "at a depth of 2.7 Å (O80, which was bonded to three Hf)", "HSE06": 2.81, "HISS": 3.03, "r²SCAN": 2.91}, {"member": "at a depth of 5.5 Å (O189, which was bonded to three Hf)", "note": "In r²SCAN another route's end, with the products placed otherwise, lies 0.19 eV under this one's, so the barrier from there is that much higher.", "HSE06": 2.73, "HISS": 2.87, "r²SCAN": 2.8}], "agreement": {"margin": 0.05, "all methods": {"on_each_member's_sign": {"agree": 4, "disagree": 0}, "on_each_pair's_order": {"agree": 5, "disagree": 0, "too_close_to_tell": 1}}, "HISS against HSE06": {"on_each_member's_sign": {"agree": 4, "disagree": 0}, "on_each_pair's_order": {"agree": 5, "disagree": 0, "too_close_to_tell": 1}, "mean_difference": 0.152, "mean_absolute_difference_as_percent_of_the_mean_size": 5.7, "mean_absolute_difference_in_changes_between_members_as_percent_of_their_mean_size": 35.7}, "r²SCAN against HSE06": {"on_each_member's_sign": {"agree": 4, "disagree": 0}, "on_each_pair's_order": {"agree": 5, "disagree": 0, "too_close_to_tell": 1}, "mean_difference": 0.102, "mean_absolute_difference_as_percent_of_the_mean_size": 3.8, "mean_absolute_difference_in_changes_between_members_as_percent_of_their_mean_size": 18.3}}}]}